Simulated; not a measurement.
{"formula": "ScZr2NiAg2Al3", "space_group": "Amm2", "property": "optical response and colour of a metal", "method": {"name": "r²SCAN", "program": "dft", "known_error": "In our tests on 21 metals, its reflectance near 633 nm missed the measured one by 4 percentage points in the median, but by 19 to 28 in copper, TiN and AuAl₂, and in an earlier test by 38 in VN."}, "notes": ["The spectrum is that of independent particles, without local fields or spin–orbit coupling. The free electrons' damping isn't calculated, but taken as 0.1 eV. The transitions between bands are smeared by 0.1 eV, and their lifetimes, which would smooth peaks and dips, are left out.", "A reflectance is a flat surface's at normal incidence, and the colour is that of its mirror reflection in daylight. They and ε are means over polarisations. The film is free-standing and has that mean ε, and the sunlight is AM1.5G. The sphere is far smaller than the wavelength, and a value for a range is a mean over photon energy.", "r²SCAN puts the filled d bands of Ag too high, so any transitions from them begin too low, in a true metal by some tenths of an eV.", "The lowest plasmon is taken as the first energy at which ε₁ rises through zero with an ε₂ under 2, or under 5 if that zero is sharp. The strongest peak of energy loss can lie far higher. Over 8 eV ε₁ often grazes zero, so the plasmon can be many eV wide, and another zero could have counted. Its energy hasn't been tested against measurement."], "structure": {"cell": {"a": 4.03, "b": 11.569, "c": 6.854}, "sites": [["Sc", "2a", 0, 0, 0], ["Zr", "4d", 0, 0.198, 0.4112], ["Ni", "2a", 0, 0, 0.61], ["Ag", "4e", 0.5, 0.1627, 0.1084], ["Al", "2b", 0.5, 0, 0.3812], ["Al", "4e", 0.5, 0.1187, 0.7242]], "relaxed_in": "r²SCAN", "starting_structure": "a calculated one from the Open Quantum Materials Database"}, "values": {"unscreened_plasma_energy_of_free_electrons_eV": 2.81, "least_unscreened_plasma_energy_over_polarisations_eV": 2.14, "polarisation_of_plasmon_and_onset": "along a", "lowest_plasmon_eV": 14.03, "interband_onset_eV": null, "reflectance_percent": {"450 nm": 49, "550 nm": 50, "633 nm": 53, "650 nm": 54}, "permittivity_at_633_nm": {"ε1": -0.86, "ε2": 19}, "interband_ε2": {"0.5 eV": 60, "0.75 eV": 42, "1 eV": 37, "1.25 eV": 31, "1.5 eV": 23, "2 eV": 18, "3 eV": 13, "5 eV": 9.4}, "plasmonic_quality_−ε1/ε2_at_633_nm": 0.05, "colour_CIELAB": {"L*": 76, "a*": 1, "b*": 1, "C*": 1}, "sunlight_absorbed_by_an_opaque_piece_percent": 44, "daylight_through_a_10_nm_film_percent": 26, "width_of_hyperbolic_range_eV": 0.0, "absorption_of_a_small_sphere_in_water_um2_per_um3": {"400 to 700 nm": 16, "700 to 1350 nm": 5.5}, "mean_interband_ε2_from_800_to_2500_nm": 37}, "ground_state": {"method": "r²SCAN", "program": "dft", "energy_above_hull_meV_per_atom": 84, "magnetic_order": "none"}, "notes_on_the_results": {"notes": ["The free electrons' plasma energy is 2.81 eV (3.6 along a, 2.5 along b and 2.1 along c). The plasmon is given for light polarised along a, where the crystal conducts best. That polarisation's ε₁ first rises through zero at 1.50 eV, but with an ε₂ of 16 that is too damped to count as a plasmon. The lowest zero that is sharp, or has little loss, is the plasmon at 14.03 eV.", "For light polarised along a, the ε₂ of the transitions between bands is already over 1 at 0.3 eV, the lowest energy that is looked at, so no onset is given. A clear window, in which it stays under 1 just above the plasmon, is looked for only where the plasmon lies under 5 eV.", "At 633 nm, by axis, ε is 0.47 + 18i along a, −2.8 + 19i along b and −0.24 + 19i along c. Depending on the polarisation, it reflects 52% along a, 56% along b and 53% along c, a contrast of 5 points by the unrounded values.", "The absorption of a small sphere of it in water has no strong, clear peak between 0.5 and 5 eV, but rises to 51 μm² per μm³ by 5 eV. The sphere's plasmon needs ε₁ near −3.5 and a small ε₂.", "From 3.96 eV to 5.24 eV, ε₁ is negative for one polarisation and positive for another, and that is the widest of several such stretches. But to count as hyperbolic it has to be larger in size than ε₂ in both, and no such range is 0.05 eV wide. Within that stretch it comes nearest at 4.64 eV, where ε is −1.4 + 7.4i along a, −0.03 + 10i along b and 1.7 + 8.8i along c."]}, "run_times": {"this_property": ["r²SCAN single point with independent-particle optics (9 atoms, 384 k-points, 192-point k-mesh for the optics, 119 bands, k·p interpolation between the k-points): 2.6 min on 4 vCPUs (Intel Xeon)."]}}